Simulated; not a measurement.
{"formula": "Sc2Co4Ga3", "space_group": "Cmce", "property": "electric field gradients and quadrupole couplings", "method": {"name": "r²SCAN", "program": "dft", "known_error": "In our tests on 74 crystals, none a known magnet or with a U, 83 quadrupole couplings lay typically 10% from the measured ones, but small ones can be far off, and in four salts with nearly degenerate d orbitals Fe's Mössbauer splittings were mostly 1.6 to 3 times too large."}, "notes": ["The gradients are for atoms at rest. Vzz is the tensor's principal value of largest size. A coupling is the size of eQVzz/h, for the isotope's tabulated quadrupole moment Q (Stone, IAEA, INDC(NDS)-0833, 2021). A site's number counts its element's sites in the structure's order.", "The remaining notes are on the crystal's structure and ground state.", "r²SCAN puts the magnetic metals Cr, Fe and Co too low in energy beside many of their compounds, so one that has been made can seem unstable, most of all where that element is among its competing phases.", "r²SCAN can give a metal moments that are too large, or that the real one lacks, and can choose the wrong order."], "caution": "Some of these results are doubtful; see the notes after them.", "structure": {"cell": {"a": 5.118, "b": 14.743, "c": 6.872}, "sites": [["Sc", "8f", 0, 0.0984, 0.4079], ["Co", "8e", 0.25, 0.4209, 0.25], ["Co", "8f", 0, 0.167, -0.0036], ["Ga", "4a", 0, 0, 0], ["Ga", "8e", 0.25, 0.2534, 0.25]], "relaxed_in": "r²SCAN", "starting_structure": "a calculated one from the Alexandria database"}, "values": {"sites": {"Sc": {"Vzz_1e21_V_per_m2": 2.55, "asymmetry": 0.15, "isotope": "45Sc", "quadrupole_coupling_size_MHz": 13.6, "highest_NQR_line_MHz": 2.9}, "Co1": {"Vzz_1e21_V_per_m2": -4.54, "asymmetry": 0.07, "isotope": "59Co", "quadrupole_coupling_size_MHz": 46.2, "highest_NQR_line_MHz": 9.89}, "Co2": {"Vzz_1e21_V_per_m2": -2.15, "asymmetry": 0.73, "isotope": "59Co", "quadrupole_coupling_size_MHz": 21.8, "highest_NQR_line_MHz": 4.41}, "Ga1": {"Vzz_1e21_V_per_m2": -6.19, "asymmetry": 0.76, "isotope": "69Ga", "quadrupole_coupling_size_MHz": 25.6, "highest_NQR_line_MHz": 14.0}, "Ga2": {"Vzz_1e21_V_per_m2": 4.58, "asymmetry": 0.36, "Vzz_axis": "at 73° to its shortest bond (to Co)", "isotope": "69Ga", "quadrupole_coupling_size_MHz": 18.9, "highest_NQR_line_MHz": 9.67}}}, "ground_state": {"method": "r²SCAN", "program": "dft", "energy_above_hull_meV_per_atom": 80, "magnetic_order": "antiferromagnetic", "kind_of_order_is_decided_in_this_method": false}, "notes_on_the_results": {"notes": ["By Löwdin's projections, Ga1's p orbital along the axis of Vzz holds 0.99 electrons, and the two across it 0.97 each on average; Ga2's p orbital along the axis of Vzz holds 0.77 electrons, and the two across it 0.92 each on average. These counts move charge from anions to cations, so they compare only between sites with like neighbours, and to about 0.03 electron. In our tests an imbalance of under 0.2 electron followed the gradient poorly.", "At Sc, Co1 and Co2, a coarser mesh of k-points may change the gradient by up to a quarter, or by 0.04 × 10²¹ V/m² where it is small.", "The gradients are those of the magnetic state, whose order, uneven filling of the orbitals or slight distortion can give a site a gradient or an asymmetry that the structure's symmetry forbids. Where it makes a site's atoms differ, the largest is given. Vzz runs from +2.47 to +2.55 at Sc and from −2.15 to −1.68 at Co2. An NQR line leaves out the hyperfine field of that order, which would split it.", "The remaining notes are on the crystal's structure and ground state.", "The magnetic order is undecided, since the lowest states are too close to rank with confidence.", "In its magnetic order, a distortion strains the crystal by up to 0.3%, which is averaged out in the structure that is given."]}, "run_times": {"this_property": ["r²SCAN single point with electric field gradients, 2 runs (36 atoms, spin-polarised): 2.9 min (96 k-points) and 5.5 min (192 k-points) on 16 vCPUs (Intel Xeon).", "r²SCAN single point (36 atoms, 180 k-points, spin-polarised): 5.1 min on 16 vCPUs (Intel Xeon).", "Together these used 3.6 vCPU-hours."]}}